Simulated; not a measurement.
{"formula": "CoAg3Zn4", "space_group": "P4/mmm", "property": "plasma frequency and Fermi velocity", "method": {"name": "r²SCAN", "program": "The DFT code and BoltzTraP2 26.3.1", "known_error": "In our tests on 28 metals, its plasma frequencies missed the measured ones by 13% in the median and were mostly too high, most of all in the magnets Fe and FeSn, at 1.7 and 2.6 times the measured."}, "notes": ["BoltzTraP2 interpolated the bands from 572 irreducible k-points. The sums over the Fermi surface are at 300 K, without spin–orbit coupling. The plasma frequency is Drude's, unscreened. All electrons are taken to have one mean free path λ, which isn't calculated. Correlations that make electrons heavier are left out.", "These are the figures of the magnetic order that is given, and can change much with that order.", "The remaining notes are on the crystal's structure and ground state.", "r²SCAN puts the magnetic metals Cr, Fe and Co too low in energy beside many of their compounds, so one that has been made can seem unstable, most of all where that element is among its competing phases.", "r²SCAN can give a metal moments that are too large, or that the real one lacks, and can choose the wrong order."], "values": {"plasma_frequency_eV": 6.32, "rms_fermi_velocity_1e5_m_per_s": 9.76, "resistivity_times_mean_free_path_1e-16_ohm_m2": 12.8, "lowest_plasma_frequency_eV": 4.33, "highest_plasma_frequency_eV": 7.11, "resistivity_times_mean_free_path_along_best_axis_1e-16_ohm_m2": 10.4, "resistivity_times_mean_free_path_along_worst_axis_1e-16_ohm_m2": 24.1}, "structure": {"cell": {"a": 2.977, "c": 13.229}, "sites": [["Co", "1a", 0, 0, 0], ["Ag", "1b", 0, 0, 0.5], ["Ag", "2g", 0, 0, 0.2352], ["Zn", "2h", 0.5, 0.5, 0.1022], ["Zn", "2h", 0.5, 0.5, 0.3677]], "relaxed_in": "r²SCAN", "starting_structure": "a calculated one from the Alexandria database"}, "ground_state": {"method": "r²SCAN", "program": "dft", "energy_above_hull_meV_per_atom": 38, "magnetic_order": "antiferromagnetic"}, "notes_on_the_results": {"notes": ["The plasma frequency is 7.11 eV in the ab plane and 4.33 along c, with a root mean square of 6.32. On their own k-mesh, these sums have 0.24 states per eV and atom at the Fermi level.", "The resistivity times λ is 10.4 × 10⁻¹⁶ Ω m² in the ab plane and 24.1 along c, with a harmonic mean of 12.8."]}, "run_times": {"this_property": ["r²SCAN single point with band energies, 8 runs (16 atoms, 400 k-points, spin-polarised): from 31 s (bands at 45 k-points) to 95 s (bands at 320 k-points) on 16 vCPUs (AMD EPYC), summing to 8.3 min.", "BoltzTraP2, band interpolation and Boltzmann transport, 4 runs (16 atoms, 16 bands): from 15 s (45 irreducible k-points) to 27 s (106 irreducible k-points) on 4 vCPUs (AMD EPYC), summing to 91 s.", "Together these used 2.3 vCPU-hours."]}}